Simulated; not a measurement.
{"formula": "Ca2Zn(PO4)2·2H2O", "space_group": "P-1", "property": "electric field gradients and quadrupole couplings", "method": {"name": "r²SCAN", "program": "dft", "known_error": "In our tests on 74 crystals, 83 quadrupole couplings of various elements lay typically 10% from the measured ones, and within 25% four times in five, though small ones can be far off."}, "notes": ["The gradients are for atoms at rest. Vzz is the tensor's principal value of largest size. A coupling is the size of eQVzz/h, for the isotope's tabulated quadrupole moment Q (Stone, IAEA, INDC(NDS)-0833, 2021). A site's number counts its element's sites in the structure's order.", "Our tests had no ²H. Where water or a CH₃, NH₃ or NH₄ group turns, a measured coupling is an average, and can be far smaller.", "The remaining notes are on the crystal's structure and ground state.", "The gap in r²SCAN is typically 20 to 30% too narrow, by our tests."], "values": {"sites": {"Ca": {"Vzz_1e21_V_per_m2": 2.13, "asymmetry": 0.75, "isotope": "43Ca", "quadrupole_coupling_size_MHz": 2.1, "highest_NQR_line_MHz": 0.423}, "Zn": {"Vzz_1e21_V_per_m2": -5.71, "asymmetry": 0.36, "Vzz_axis": "towards a neighbouring O", "isotope": "67Zn", "quadrupole_coupling_size_MHz": 16.8, "highest_NQR_line_MHz": 4.93}, "H1": {"Vzz_1e21_V_per_m2": 2.52, "asymmetry": 0.16, "isotope": "2H", "quadrupole_coupling_size_MHz": 0.174, "highest_NQR_line_MHz": 0.137}, "H2": {"Vzz_1e21_V_per_m2": 2.76, "asymmetry": 0.14, "isotope": "2H", "quadrupole_coupling_size_MHz": 0.191, "highest_NQR_line_MHz": 0.15}, "P": {"Vzz_1e21_V_per_m2": -2.02, "asymmetry": 0.41}, "O1": {"Vzz_1e21_V_per_m2": -10.7, "asymmetry": 0.76, "isotope": "17O", "quadrupole_coupling_size_MHz": 6.62, "highest_NQR_line_MHz": 1.82}, "O2": {"Vzz_1e21_V_per_m2": 8.44, "asymmetry": 0.15, "isotope": "17O", "quadrupole_coupling_size_MHz": 5.22, "highest_NQR_line_MHz": 1.56}, "O3": {"Vzz_1e21_V_per_m2": 8.63, "asymmetry": 0.17, "isotope": "17O", "quadrupole_coupling_size_MHz": 5.34, "highest_NQR_line_MHz": 1.59}, "O4": {"Vzz_1e21_V_per_m2": 8.5, "asymmetry": 0.31, "isotope": "17O", "quadrupole_coupling_size_MHz": 5.26, "highest_NQR_line_MHz": 1.55}, "O5": {"Vzz_1e21_V_per_m2": 8.64, "asymmetry": 0.22, "isotope": "17O", "quadrupole_coupling_size_MHz": 5.35, "highest_NQR_line_MHz": 1.59}}}, "structure": {"cell": {"a": 5.474, "b": 5.721, "c": 6.75, "alpha": 107.24, "beta": 97.39, "gamma": 108.86}, "sites": [["Ca", "2i", 0.3486, 0.699, 0.2369], ["Zn", "1a", 0, 0, 0], ["H", "2i", 0.0821, 0.1691, 0.6859], ["H", "2i", 0.1458, 0.1255, 0.3969], ["P", "2i", 0.333, 0.6625, 0.7546], ["O", "2i", 0.0707, 0.9501, 0.278], ["O", "2i", 0.1015, 0.657, 0.8674], ["O", "2i", 0.2802, 0.3741, 0.6133], ["O", "2i", 0.3645, 0.8403, 0.6233], ["O", "2i", 0.4107, 0.2565, 0.0678]], "relaxed_in": "r²SCAN", "starting_structure": "a calculated one from the Materials Project"}, "ground_state": {"method": "r²SCAN", "program": "dft", "energy_above_hull_meV_per_atom": 0, "magnetic_order": "none"}, "run_times": {"this_property": ["r²SCAN single point with electric field gradients (19 atoms, 210 k-points): 13 s on 16 vCPUs (Intel Xeon)."]}}